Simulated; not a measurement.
{"formula": "Mg3ReH7", "space_group": "P6_3/mmc", "property": "surface energy and band edges", "of": {"face": "(1 1 -2 0)", "termination": "half a plane of H, with Mg3ReH3 at 1.22 Å beneath it as cut"}, "method": {"name": "r²SCAN on a slab, with HSE06 for the band edges that are marked so", "program": "dft", "known_error": "In our tests on ten faces, ionisation energies were on average 0.4 eV off in HSE06 and 0.8 in r²SCAN, and up to 1.1 and 1.7 too low (MgO), and seven faces' affinities 0.3 and 0.4 eV off on average, and up to 0.9 and 1.2; the surface energy is untested."}, "notes": ["The band edges are the crystal's own, and leave out the face's states in the gap.", "The cut leaves half of one plane on each side, and a face that ends in a whole plane can have very different values.", "The cut breaks 9.1 Mg–H (2.23 Å) bonds per nm², besides 18.2 Mg–H (2.43 Å) contacts, for the two new faces together.", "The slab is bare and stoichiometric. A learned potential (PET-OMat) chose its cut and starting positions, from which r²SCAN relaxed it, with its middle held. A reconstruction may have been missed.", "The values leave out spin–orbit coupling.", "The remaining notes are on the crystal's structure and ground state.", "The gap in r²SCAN is typically 20 to 30% too narrow, by our tests."], "caution": "Some of these results are doubtful; see the notes after them.", "values": {"surface_energy_J_per_m2": 0.6, "ionisation_energy_eV": 5.09, "electron_affinity_eV": 2.09, "ionisation_energy_hse06_eV": 5.54, "electron_affinity_hse06_eV": 1.88, "gap_at_face_eV": 2.53, "filled_surface_states_above_valence_top_eV": 0.47, "tensile_surface_stress_averaged_over_directions_N_per_m": 0.4, "outer_atoms_move_out_from_slab_middle_A": {"H": 0.05}}, "structure": {"cell": {"a": 4.822, "c": 10.553}, "sites": [["Mg", "2b", 0, 0, 0.25], ["Mg", "4f", "1/3", "2/3", 0.0686], ["Re", "2a", 0, 0, 0], ["H", "2c", "1/3", "2/3", 0.25], ["H", "12k", 0.1685, 0.337, 0.5981]], "relaxed_in": "r²SCAN", "starting_structure": "a calculated one from the Materials Project", "slab": {"atoms": 176, "thickness_A": 19.3, "surface_cell": {"a": 8.35, "b": 10.55, "gamma": 90.0}}}, "ground_state": {"method": "r²SCAN", "program": "dft", "energy_above_hull_meV_per_atom": 0, "magnetic_order": "none"}, "notes_on_the_results": {"notes": ["Relaxing forms new Mg–H bonds of 2.04 Å in place of severed ones.", "Relaxed in a learned potential, the crystal itself gains a little by distorting, which may have lowered this surface energy by up to 0.04 J/m²."]}, "run_times": {"this_property": ["The learned potential PET-OMat, first guess at the structure, which DFT may not use (22 atoms): 8 s on 4 vCPUs (AMD EPYC).", "The learned potential PET-OMat, screening and relaxations of candidate slabs, 5 runs: from 9 s (at most 128 atoms) to 6.8 min (at most 200 atoms, 4 faces) on 16 vCPUs, summing to 20 min.", "r²SCAN relaxation in a fixed cell, 6 runs (cell with vacuum): from 25 s (66 atoms, 8 k-points, 5 steps) to 2.3 min (242 atoms, 4 k-points, 8 steps) on 16 vCPUs, summing to 5.8 min.", "r²SCAN single point, 8 runs (cell with vacuum): from 12 s (66 atoms, 10 k-points) to 55 s (242 atoms, 4 k-points) on 16 vCPUs, summing to 3.4 min.", "r²SCAN single point, 4 runs: from 9 s (22 atoms, 60 k-points) to 18 s (66 atoms, 6 k-points, cell with vacuum) on 4 vCPUs (AMD EPYC), summing to 53 s.", "r²SCAN single point with band energies, 3 runs (cell with vacuum): from 35 s (110 atoms, 10 k-points, bands at 18 k-points) to 2.5 min (242 atoms, 4 k-points, bands at 12 k-points) on 16 vCPUs, summing to 4.5 min.", "r²SCAN single point with band energies, 2 runs (22 atoms, bands at 1 k-point): 6 s (32 k-points) and 7 s (50 k-points) on 4 vCPUs (AMD EPYC).", "HSE06 single point with band energies (22 atoms, 32 k-points, bands at 2 k-points): 13 s on 16 vCPUs (AMD EPYC).", "HSE06 single point, 3 runs (cell with vacuum): from 41 s (66 atoms, 6 k-points) to 2.5 min (154 atoms, 2 k-points) on 16 vCPUs (AMD EPYC), summing to 4.7 min.", "Together these used 10 vCPU-hours.", "These runs were for 3 cuts of its faces together."]}}